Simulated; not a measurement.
{"material": "amorphous MgZrO₃ on 4H-SiC", "family": "amorphous insulators on GaN and silicon carbide", "design": {"channel": "4H-SiC", "host": "Mg", "guest": "Zr", "share": 0.5, "nitrogen": 0}, "what": "one periodic stack of amorphous MgZrO₃ and 4H-SiC(0001), with two interfaces", "formula": "Mg21Zr21C120H24O75Si120", "method": "Quenched from the melt with the learned potential PET-MAD, and partly relaxed in r²SCAN with the channel's inner planes held. The barriers use this stack's line-up, HSE06 edges for the channel, and dielectric-dependent PBE0 edges for the vibrating glass. The channel is two mirrored halves, whose backs are capped with hydrogen and face each other across a gap.", "check_against_measurements": {"summary": "Barriers for holes were compared with 18 photoemission values from three groups, mostly of simple oxides on GaN. A change of insulator within one group's values was 0.63 eV off, against 1.03 eV for predicting no change, but among the metal oxides alone it was hardly better than predicting no change. Barriers for electrons failed the same check (1.6 eV off, no better than no change), and oxynitrides, the interface's own dipole and the other properties are unchecked.", "properties": {"barrier for holes": {"bar": "missed, with an error in a change of 0.63 eV, where 0.5 was allowed and predicting no change gives 1.03", "least_change_taken_as_resolved": "0.65 eV"}}, "failed": {"barrier for electrons": "an error in a change of 1.63 eV, against a bar of 0.50 and 1.60 for predicting no change"}}, "caveats": ["The hybrid's gaps of these glasses can miss those of real films by about 2 eV either way. Silica's is 9.9 eV against a measured 8.9 (Afanas'ev and Stesmans, 2000), and MgO's barriers on GaN are 2.3 eV for holes and 0.1 for electrons, against a measured 1.2 and 2.8 (Supardan and colleagues, 2019)."], "caution": "Some of these results are doubtful; see the notes after them.", "quench_ps": 13.8, "barriers_ev": {"electrons": 0.544, "holes": 2.282}, "r2scan_gap_at_one_k_point_ev": 2.719, "largest_force_left_ev_angstrom": 0.068, "structure_from_learned_potential": {"lattice_angstrom": [[9.228, 5.328, 0.0], [-9.228, 5.328, 0.0], [0.0, 0.0, 43.631]], "sites_fractional": [["Si", 0.9965, 0.5018, 0.6289], ["Si", 0.1641, 0.8354, 0.6283], ["Si", 0.9992, 0.001, 0.6283], ["Si", 0.1639, 0.336, 0.6295], ["Si", 0.3319, 0.6691, 0.6278], ["Si", 0.3323, 0.17, 0.6276], ["Si", 0.4977, 0.504, 0.6284], ["Si", 0.6655, 0.8345, 0.6271], ["Si", 0.4987, 0.0001, 0.6273], ["Si", 0.6649, 0.3354, 0.629], ["Si", 0.8322, 0.6705, 0.6264], ["Si", 0.8325, 0.1668, 0.6285], ["C", 0.164, 0.6678, 0.6144], ["C", 0.3316, 0.0021, 0.6139], ["C", 0.1654, 0.1698, 0.6144], ["C", 0.3302, 0.5009, 0.614], ["C", 0.4986, 0.834, 0.6132], ["C", 0.4994, 0.3367, 0.6143], ["C", 0.6638, 0.6676, 0.6132], ["C", 0.833, 0.0014, 0.6138], ["C", 0.6665, 0.1691, 0.6143], ["C", 0.831, 0.5006, 0.6139], ["C", 0.9999, 0.8363, 0.6131], ["C", 0.9984, 0.3355, 0.6146], ["Si", 0.1659, 0.6667, 0.5707], ["Si", 0.3328, 0.0003, 0.5704], ["Si", 0.1664, 0.1674, 0.5706], ["Si", 0.3325, 0.4998, 0.5706], ["Si", 0.4997, 0.8333, 0.5701], ["Si", 0.5001, 0.334, 0.5706], ["Si", 0.6658, 0.6665, 0.5701], ["Si", 0.8333, 0.0003, 0.5704], ["Si", 0.6669, 0.1674, 0.5706], ["Si", 0.8329, 0.4996, 0.5705], ["Si", 0.0002, 0.8341, 0.5702], ["Si", 0.9999, 0.3339, 0.5708], ["C", 0.1667, 0.5, 0.5561], ["C", 0.3333, 0.8333, 0.5561], ["C", 0.1667, 1.0, 0.5561], ["C", 0.3333, 0.3333, 0.5561], ["C", 0.5, 0.6667, 0.5561], ["C", 0.5, 0.1667, 0.5561], ["C", 0.6667, 0.5, 0.5561], ["C", 0.8333, 0.8333, 0.5561], ["C", 0.6667, 1.0, 0.5561], ["C", 0.8333, 0.3333, 0.5561], ["C", 0.0, 0.6667, 0.5561], ["C", 0.0, 0.1667, 0.5561], ["Si", 0.1667, 0.5, 0.5127], ["Si", 0.3333, 0.8333, 0.5127], ["Si", 0.1667, 1.0, 0.5127], ["Si", 0.3333, 0.3333, 0.5127], ["Si", 0.5, 0.6667, 0.5127], ["Si", 0.5, 0.1667, 0.5127], ["Si", 0.6667, 0.5, 0.5127], ["Si", 0.8333, 0.8333, 0.5127], ["Si", 0.6667, 1.0, 0.5127], ["Si", 0.8333, 0.3333, 0.5127], ["Si", 0.0, 0.6667, 0.5127], ["Si", 0.0, 0.1667, 0.5127], ["C", 0.1667, 0.6667, 0.4982], ["C", 0.3333, 0.0, 0.4982], ["C", 0.1667, 0.1667, 0.4982], ["C", 0.3333, 0.5, 0.4982], ["C", 0.5, 0.8333, 0.4982], ["C", 0.5, 0.3333, 0.4982], ["C", 0.6667, 0.6667, 0.4982], ["C", 0.8333, 0.0, 0.4982], ["C", 0.6667, 0.1667, 0.4982], ["C", 0.8333, 0.5, 0.4982], ["C", 0.0, 0.8333, 0.4982], ["C", 0.0, 0.3333, 0.4982], ["Si", 0.1667, 0.6667, 0.455], ["Si", 0.3333, 0.0, 0.455], ["Si", 0.1667, 0.1667, 0.455], ["Si", 0.3333, 0.5, 0.455], ["Si", 0.5, 0.8333, 0.455], ["Si", 0.5, 0.3333, 0.455], ["Si", 0.6667, 0.6667, 0.455], ["Si", 0.8333, 0.0, 0.455], ["Si", 0.6667, 0.1667, 0.455], ["Si", 0.8333, 0.5, 0.455], ["Si", 0.0, 0.8333, 0.455], ["Si", 0.0, 0.3333, 0.455], ["C", 1.0, 0.5, 0.4407], ["C", 0.1667, 0.8333, 0.4407], ["C", 0.0, 0.0, 0.4407], ["C", 0.1667, 0.3333, 0.4407], ["C", 0.3333, 0.6667, 0.4407], ["C", 0.3333, 0.1667, 0.4407], ["C", 0.5, 0.5, 0.4407], ["C", 0.6667, 0.8333, 0.4407], ["C", 0.5, 1.0, 0.4407], ["C", 0.6667, 0.3333, 0.4407], ["C", 0.8333, 0.6667, 0.4407], ["C", 0.8333, 0.1667, 0.4407], ["Si", 1.0, 0.5, 0.3973], ["Si", 0.1667, 0.8333, 0.3973], ["Si", 0.0, 0.0, 0.3973], ["Si", 0.1667, 0.3333, 0.3973], ["Si", 0.3333, 0.6667, 0.3973], ["Si", 0.3333, 0.1667, 0.3973], ["Si", 0.5, 0.5, 0.3973], ["Si", 0.6667, 0.8333, 0.3973], ["Si", 0.5, 1.0, 0.3973], ["Si", 0.6667, 0.3333, 0.3973], ["Si", 0.8333, 0.6667, 0.3973], ["Si", 0.8333, 0.1667, 0.3973], ["C", 0.1667, 0.6667, 0.3828], ["C", 0.3333, 0.0, 0.3828], ["C", 0.1667, 0.1667, 0.3828], ["C", 0.3333, 0.5, 0.3828], ["C", 0.5, 0.8333, 0.3828], ["C", 0.5, 0.3333, 0.3828], ["C", 0.6667, 0.6667, 0.3828], ["C", 0.8333, 0.0, 0.3828], ["C", 0.6667, 0.1667, 0.3828], ["C", 0.8333, 0.5, 0.3828], ["C", 0.0, 0.8333, 0.3828], ["C", 0.0, 0.3333, 0.3828], ["H", 0.1667, 0.6667, 0.3583], ["H", 0.3333, 0.0, 0.3583], ["H", 0.1667, 0.1667, 0.3583], ["H", 0.3333, 0.5, 0.3583], ["H", 0.5, 0.8333, 0.3583], ["H", 0.5, 0.3333, 0.3583], ["H", 0.6667, 0.6667, 0.3583], ["H", 0.8333, 0.0, 0.3583], ["H", 0.6667, 0.1667, 0.3583], ["H", 0.8333, 0.5, 0.3583], ["H", 0.0, 0.8333, 0.3583], ["H", 0.0, 0.3333, 0.3583], ["Si", 0.0015, 0.5042, 0.9997], ["Si", 0.164, 0.836, 0.9984], ["Si", 0.9989, 0.0024, 0.0013], ["Si", 0.1656, 0.3351, 0.0003], ["Si", 0.331, 0.6693, 0.9999], ["Si", 0.3351, 0.1696, 0.0007], ["Si", 0.5002, 0.5068, 0.999], ["Si", 0.6706, 0.837, 0.999], ["Si", 0.493, 0.9982, 0.9999], ["Si", 0.6674, 0.337, 1.0], ["Si", 0.8331, 0.6706, 0.0004], ["Si", 0.8328, 0.1703, 0.998], ["C", 0.1658, 0.6697, 0.0143], ["C", 0.3304, 0.0015, 0.0147], ["C", 0.1673, 0.1691, 0.0143], ["C", 0.3322, 0.5024, 0.014], ["C", 0.5007, 0.8345, 0.0134], ["C", 0.5015, 0.3385, 0.0137], ["C", 0.667, 0.6697, 0.0144], ["C", 0.8331, 0.0048, 0.014], ["C", 0.6645, 0.1678, 0.0132], ["C", 0.8338, 0.5028, 0.0137], ["C", 0.9985, 0.8354, 0.0145], ["C", 0.9988, 0.3355, 0.0137], ["Si", 0.1666, 0.6672, 0.0575], ["Si", 0.3326, 1.0, 0.0577], ["Si", 0.1668, 0.167, 0.0579], ["Si", 0.3332, 0.5005, 0.0575], ["Si", 0.5002, 0.8334, 0.0573], ["Si", 0.5005, 0.3343, 0.0575], ["Si", 0.6667, 0.6672, 0.0576], ["Si", 0.8329, 0.0009, 0.0575], ["Si", 0.6663, 0.1667, 0.0572], ["Si", 0.8335, 0.5005, 0.0576], ["Si", 0.9999, 0.8335, 0.0577], ["Si", 0.9997, 0.3336, 0.0574], ["C", 0.1667, 0.5, 0.072], ["C", 0.3333, 0.8333, 0.072], ["C", 0.1667, 1.0, 0.072], ["C", 0.3333, 0.3333, 0.072], ["C", 0.5, 0.6667, 0.072], ["C", 0.5, 0.1667, 0.072], ["C", 0.6667, 0.5, 0.072], ["C", 0.8333, 0.8333, 0.072], ["C", 0.6667, 1.0, 0.072], ["C", 0.8333, 0.3333, 0.072], ["C", 0.0, 0.6667, 0.072], ["C", 0.0, 0.1667, 0.072], ["Si", 0.1667, 0.5, 0.1154], ["Si", 0.3333, 0.8333, 0.1154], ["Si", 0.1667, 1.0, 0.1154], ["Si", 0.3333, 0.3333, 0.1154], ["Si", 0.5, 0.6667, 0.1154], ["Si", 0.5, 0.1667, 0.1154], ["Si", 0.6667, 0.5, 0.1154], ["Si", 0.8333, 0.8333, 0.1154], ["Si", 0.6667, 1.0, 0.1154], ["Si", 0.8333, 0.3333, 0.1154], ["Si", 0.0, 0.6667, 0.1154], ["Si", 0.0, 0.1667, 0.1154], ["C", 0.1667, 0.6667, 0.1299], ["C", 0.3333, 0.0, 0.1299], ["C", 0.1667, 0.1667, 0.1299], ["C", 0.3333, 0.5, 0.1299], ["C", 0.5, 0.8333, 0.1299], ["C", 0.5, 0.3333, 0.1299], ["C", 0.6667, 0.6667, 0.1299], ["C", 0.8333, 0.0, 0.1299], ["C", 0.6667, 0.1667, 0.1299], ["C", 0.8333, 0.5, 0.1299], ["C", 0.0, 0.8333, 0.1299], ["C", 0.0, 0.3333, 0.1299], ["Si", 0.1667, 0.6667, 0.1731], ["Si", 0.3333, 0.0, 0.1731], ["Si", 0.1667, 0.1667, 0.1731], ["Si", 0.3333, 0.5, 0.1731], ["Si", 0.5, 0.8333, 0.1731], ["Si", 0.5, 0.3333, 0.1731], ["Si", 0.6667, 0.6667, 0.1731], ["Si", 0.8333, 0.0, 0.1731], ["Si", 0.6667, 0.1667, 0.1731], ["Si", 0.8333, 0.5, 0.1731], ["Si", 0.0, 0.8333, 0.1731], ["Si", 0.0, 0.3333, 0.1731], ["C", 1.0, 0.5, 0.1874], ["C", 0.1667, 0.8333, 0.1874], ["C", 0.0, 0.0, 0.1874], ["C", 0.1667, 0.3333, 0.1874], ["C", 0.3333, 0.6667, 0.1874], ["C", 0.3333, 0.1667, 0.1874], ["C", 0.5, 0.5, 0.1874], ["C", 0.6667, 0.8333, 0.1874], ["C", 0.5, 1.0, 0.1874], ["C", 0.6667, 0.3333, 0.1874], ["C", 0.8333, 0.6667, 0.1874], ["C", 0.8333, 0.1667, 0.1874], ["Si", 1.0, 0.5, 0.2308], ["Si", 0.1667, 0.8333, 0.2308], ["Si", 0.0, 0.0, 0.2308], ["Si", 0.1667, 0.3333, 0.2308], ["Si", 0.3333, 0.6667, 0.2308], ["Si", 0.3333, 0.1667, 0.2308], ["Si", 0.5, 0.5, 0.2308], ["Si", 0.6667, 0.8333, 0.2308], ["Si", 0.5, 1.0, 0.2308], ["Si", 0.6667, 0.3333, 0.2308], ["Si", 0.8333, 0.6667, 0.2308], ["Si", 0.8333, 0.1667, 0.2308], ["C", 0.1667, 0.6667, 0.2453], ["C", 0.3333, 0.0, 0.2453], ["C", 0.1667, 0.1667, 0.2453], ["C", 0.3333, 0.5, 0.2453], ["C", 0.5, 0.8333, 0.2453], ["C", 0.5, 0.3333, 0.2453], ["C", 0.6667, 0.6667, 0.2453], ["C", 0.8333, 0.0, 0.2453], ["C", 0.6667, 0.1667, 0.2453], ["C", 0.8333, 0.5, 0.2453], ["C", 0.0, 0.8333, 0.2453], ["C", 0.0, 0.3333, 0.2453], ["H", 0.1667, 0.6667, 0.2698], ["H", 0.3333, 0.0, 0.2698], ["H", 0.1667, 0.1667, 0.2698], ["H", 0.3333, 0.5, 0.2698], ["H", 0.5, 0.8333, 0.2698], ["H", 0.5, 0.3333, 0.2698], ["H", 0.6667, 0.6667, 0.2698], ["H", 0.8333, 0.0, 0.2698], ["H", 0.6667, 0.1667, 0.2698], ["H", 0.8333, 0.5, 0.2698], ["H", 0.0, 0.8333, 0.2698], ["H", 0.0, 0.3333, 0.2698], ["O", 0.8414, 0.1641, 0.6662], ["Zr", 0.7903, 0.4383, 0.8095], ["O", 0.454, 0.1526, 0.8391], ["O", 0.989, 0.5004, 0.6672], ["O", 0.8366, 0.6739, 0.9619], ["O", 0.8453, 0.0055, 0.9078], ["O", 0.7168, 0.5883, 0.7272], ["Mg", 0.6401, 0.1475, 0.9442], ["O", 0.3596, 0.7468, 0.7228], ["Zr", 0.9755, 0.32, 0.6992], ["O", 0.4709, 0.2974, 0.7225], ["O", 0.6839, 0.8312, 0.9614], ["Mg", 0.7025, 0.3008, 0.8759], ["O", 0.1252, 0.4984, 0.7219], ["O", 0.3252, 0.6688, 0.9618], ["O", 0.6197, 0.315, 0.78], ["O", 0.8968, 0.4007, 0.9043], ["Mg", 0.5003, 0.3581, 0.9392], ["O", 0.4182, 0.5236, 0.7239], ["Zr", 0.6532, 0.5776, 0.8765], ["Zr", 0.5026, 0.713, 0.6972], ["O", 0.4995, 0.4967, 0.7934], ["O", 0.0103, 0.9075, 0.8455], ["Mg", 0.3129, 0.8378, 0.9368], ["O", 0.5739, 0.1045, 0.7318], ["Mg", 0.3354, 0.726, 0.8759], ["Zr", 0.8596, 0.844, 0.9317], ["O", 0.2079, 0.1969, 0.8519], ["Zr", 0.5307, 0.039, 0.8194], ["O", 0.8317, 0.0309, 0.8478], ["O", 0.4551, 0.7298, 0.7806], ["Mg", 0.7499, 0.2299, 0.7541], ["O", 0.2998, 0.0058, 0.7174], ["O", 0.8795, 0.6871, 0.8995], ["O", 0.4855, 0.5086, 0.6663], ["O", 0.6545, 0.7311, 0.9059], ["O", 0.6922, 0.732, 0.8437], ["O", 0.8839, 0.5978, 0.7789], ["O", 0.9552, 0.0737, 0.7907], ["O", 0.8248, 0.1761, 0.9604], ["Zr", 0.3359, 0.3392, 0.6965], ["Zr", 0.8813, 0.7577, 0.7547], ["Mg", 0.4615, 0.3314, 0.8215], ["O", 0.0015, 0.5052, 0.9615], ["O", 0.4995, 0.0032, 0.6645], ["O", 0.0728, 0.9858, 0.9081], ["Zr", 0.2891, 0.5661, 0.7558], ["O", 0.2938, 0.5514, 0.9035], ["Mg", 0.1842, 0.6863, 0.6939], ["O", 0.3066, 0.1775, 0.7898], ["O", 0.9985, 0.0047, 0.9633], ["O", 0.2233, 0.857, 0.8332], ["O", 0.9791, 0.5721, 0.8387], ["O", 0.6441, 0.8747, 0.7237], ["Mg", 0.8498, 0.8862, 0.8192], ["Zr", 0.2529, 0.401, 0.8716], ["O", 0.0002, 0.9979, 0.6659], ["O", 0.8872, 0.1592, 0.7287], ["Zr", 0.0597, 0.7528, 0.864], ["Mg", 0.818, 0.9848, 0.6931], ["O", 0.0091, 0.7036, 0.7171], ["Mg", 0.9935, 0.5313, 0.7523], ["O", 0.6702, 0.341, 0.961], ["Zr", 0.8112, 0.5321, 0.6955], ["O", 0.4781, 0.9932, 0.9626], ["O", 0.8311, 0.6713, 0.6634], ["O", 0.7547, 0.7974, 0.781], ["O", 0.1602, 0.8358, 0.666], ["Mg", 0.4939, 0.6828, 0.9371], ["O", 0.6944, 0.062, 0.7855], ["Zr", 0.0157, 0.0712, 0.8721], ["O", 0.6647, 0.8336, 0.6646], ["Zr", 0.8509, 0.5169, 0.9309], ["O", 0.7346, 0.231, 0.8347], ["O", 0.4031, 0.9697, 0.7818], ["O", 0.17, 0.1684, 0.7189], ["Zr", 0.49, 0.1359, 0.6953], ["O", 0.3376, 0.1799, 0.6659], ["O", 0.1887, 0.7565, 0.8962], ["Mg", 0.1669, 0.4979, 0.9393], ["O", 0.6611, 0.3377, 0.6675], ["O", 0.1629, 0.6295, 0.7795], ["O", 0.6821, 0.4465, 0.846], ["O", 0.8427, 0.3875, 0.7218], ["O", 0.1619, 0.8358, 0.9618], ["Zr", 0.1389, 0.1529, 0.7658], ["O", 0.3412, 0.1841, 0.9627], ["Mg", 0.8894, 0.216, 0.917], ["Zr", 0.5059, 0.6543, 0.8177], ["O", 0.0856, 0.9122, 0.7696], ["O", 0.919, 0.9157, 0.7231], ["O", 0.6783, 0.1279, 0.9003], ["O", 0.3072, 0.5911, 0.8404], ["O", 0.191, 0.36, 0.7709], ["Mg", 0.5011, 0.9041, 0.7513], ["O", 0.5194, 0.8786, 0.8472], ["O", 0.5007, 0.5167, 0.9615], ["O", 0.913, 0.362, 0.786], ["O", 0.4593, 0.4771, 0.8547], ["O", 0.6518, 0.422, 0.907], ["Mg", 0.7896, 0.9779, 0.7574], ["O", 0.4727, 0.8358, 0.9102], ["O", 0.0621, 0.3352, 0.8412], ["O", 0.1616, 0.3377, 0.668], ["O", 0.0787, 0.2534, 0.9021], ["O", 0.1599, 0.3301, 0.9622], ["Mg", 0.1972, 0.8251, 0.7881], ["Zr", 0.8939, 0.2, 0.8155], ["Mg", 0.1198, 0.5255, 0.8197], ["O", 0.343, 0.3127, 0.9091], ["Mg", 0.432, 0.1419, 0.7592], ["O", 0.3353, 0.6757, 0.6654], ["Zr", 0.1804, 0.1764, 0.9346], ["Mg", 0.2414, 0.0523, 0.8308], ["Zr", 0.6496, 0.931, 0.886], ["Zr", 0.1019, 0.9412, 0.7006], ["Mg", 0.5612, 0.4542, 0.7544]]}, "structure_after_r2scan": {"lattice_angstrom": [[9.228, 5.328, 0.0], [-9.228, 5.328, 0.0], [0.0, 0.0, 43.631]], "sites_fractional": [["Si", 0.9991, 0.4991, 0.6291], ["Si", 0.1658, 0.8326, 0.6283], ["Si", 0.0006, 0.9985, 0.6284], ["Si", 0.1664, 0.3334, 0.6294], ["Si", 0.3339, 0.6671, 0.628], ["Si", 0.3343, 0.1671, 0.6278], ["Si", 0.4992, 0.5018, 0.6284], ["Si", 0.6669, 0.8324, 0.6272], ["Si", 0.5002, 0.9978, 0.6273], ["Si", 0.6665, 0.3328, 0.6291], ["Si", 0.8337, 0.6678, 0.6271], ["Si", 0.8339, 0.1641, 0.6286], ["C", 0.1659, 0.6657, 0.6145], ["C", 0.3331, 0.9998, 0.6139], ["C", 0.1672, 0.1673, 0.6145], ["C", 0.3319, 0.4992, 0.6141], ["C", 0.5001, 0.8323, 0.6132], ["C", 0.5009, 0.3345, 0.6145], ["C", 0.6659, 0.6656, 0.6134], ["C", 0.8344, 0.9992, 0.6138], ["C", 0.6679, 0.1669, 0.6144], ["C", 0.833, 0.4987, 0.6142], ["C", 0.0009, 0.8337, 0.6134], ["C", 0.0002, 0.3331, 0.6147], ["Si", 0.1662, 0.6663, 0.5708], ["Si", 0.333, 0.9999, 0.5705], ["Si", 0.1667, 0.1669, 0.5708], ["Si", 0.3328, 0.4996, 0.5707], ["Si", 0.4999, 0.833, 0.5702], ["Si", 0.5004, 0.3337, 0.5707], ["Si", 0.6662, 0.6662, 0.5703], ["Si", 0.8336, 0.9998, 0.5705], ["Si", 0.6672, 0.167, 0.5708], ["Si", 0.8332, 0.4993, 0.5707], ["Si", 0.0003, 0.8335, 0.5704], ["Si", 0.0002, 0.3334, 0.5709], ["C", 0.1667, 0.5, 0.5561], ["C", 0.3333, 0.8333, 0.5561], ["C", 0.1667, 1.0, 0.5561], ["C", 0.3333, 0.3333, 0.5561], ["C", 0.5, 0.6667, 0.5561], ["C", 0.5, 0.1667, 0.5561], ["C", 0.6667, 0.5, 0.5561], ["C", 0.8333, 0.8333, 0.5561], ["C", 0.6667, 1.0, 0.5561], ["C", 0.8333, 0.3333, 0.5561], ["C", 0.0, 0.6667, 0.5561], ["C", 0.0, 0.1667, 0.5561], ["Si", 0.1667, 0.5, 0.5127], ["Si", 0.3333, 0.8333, 0.5127], ["Si", 0.1667, 1.0, 0.5127], ["Si", 0.3333, 0.3333, 0.5127], ["Si", 0.5, 0.6667, 0.5127], ["Si", 0.5, 0.1667, 0.5127], ["Si", 0.6667, 0.5, 0.5127], ["Si", 0.8333, 0.8333, 0.5127], ["Si", 0.6667, 1.0, 0.5127], ["Si", 0.8333, 0.3333, 0.5127], ["Si", 0.0, 0.6667, 0.5127], ["Si", 0.0, 0.1667, 0.5127], ["C", 0.1667, 0.6667, 0.4982], ["C", 0.3333, 0.0, 0.4982], ["C", 0.1667, 0.1667, 0.4982], ["C", 0.3333, 0.5, 0.4982], ["C", 0.5, 0.8333, 0.4982], ["C", 0.5, 0.3333, 0.4982], ["C", 0.6667, 0.6667, 0.4982], ["C", 0.8333, 0.0, 0.4982], ["C", 0.6667, 0.1667, 0.4982], ["C", 0.8333, 0.5, 0.4982], ["C", 0.0, 0.8333, 0.4982], ["C", 0.0, 0.3333, 0.4982], ["Si", 0.1667, 0.6667, 0.455], ["Si", 0.3333, 0.0, 0.455], ["Si", 0.1667, 0.1667, 0.455], ["Si", 0.3333, 0.5, 0.455], ["Si", 0.5, 0.8333, 0.455], ["Si", 0.5, 0.3333, 0.455], ["Si", 0.6667, 0.6667, 0.455], ["Si", 0.8333, 0.0, 0.455], ["Si", 0.6667, 0.1667, 0.455], ["Si", 0.8333, 0.5, 0.455], ["Si", 0.0, 0.8333, 0.455], ["Si", 0.0, 0.3333, 0.455], ["C", 1.0, 0.5, 0.4407], ["C", 0.1667, 0.8333, 0.4407], ["C", 0.0, 0.0, 0.4407], ["C", 0.1667, 0.3333, 0.4407], ["C", 0.3333, 0.6667, 0.4407], ["C", 0.3333, 0.1667, 0.4407], ["C", 0.5, 0.5, 0.4407], ["C", 0.6667, 0.8333, 0.4407], ["C", 0.5, 1.0, 0.4407], ["C", 0.6667, 0.3333, 0.4407], ["C", 0.8333, 0.6667, 0.4407], ["C", 0.8333, 0.1667, 0.4407], ["Si", 1.0, 0.5, 0.3973], ["Si", 0.1667, 0.8333, 0.3973], ["Si", 0.0, 0.0, 0.3973], ["Si", 0.1667, 0.3333, 0.3973], ["Si", 0.3333, 0.6667, 0.3973], ["Si", 0.3333, 0.1667, 0.3973], ["Si", 0.5, 0.5, 0.3973], ["Si", 0.6667, 0.8333, 0.3973], ["Si", 0.5, 1.0, 0.3973], ["Si", 0.6667, 0.3333, 0.3973], ["Si", 0.8333, 0.6667, 0.3973], ["Si", 0.8333, 0.1667, 0.3973], ["C", 0.1667, 0.6667, 0.3828], ["C", 0.3333, 0.0, 0.3828], ["C", 0.1667, 0.1667, 0.3828], ["C", 0.3333, 0.5, 0.3828], ["C", 0.5, 0.8333, 0.3828], ["C", 0.5, 0.3333, 0.3828], ["C", 0.6667, 0.6667, 0.3828], ["C", 0.8333, 0.0, 0.3828], ["C", 0.6667, 0.1667, 0.3828], ["C", 0.8333, 0.5, 0.3828], ["C", 0.0, 0.8333, 0.3828], ["C", 0.0, 0.3333, 0.3828], ["H", 0.1667, 0.6667, 0.3583], ["H", 0.3333, 0.0, 0.3583], ["H", 0.1667, 0.1667, 0.3583], ["H", 0.3333, 0.5, 0.3583], ["H", 0.5, 0.8333, 0.3583], ["H", 0.5, 0.3333, 0.3583], ["H", 0.6667, 0.6667, 0.3583], ["H", 0.8333, 0.0, 0.3583], ["H", 0.6667, 0.1667, 0.3583], ["H", 0.8333, 0.5, 0.3583], ["H", 0.0, 0.8333, 0.3583], ["H", 0.0, 0.3333, 0.3583], ["Si", 0.0018, 0.5034, 0.0012], ["Si", 0.1654, 0.834, 0.9987], ["Si", 0.9982, 0.9988, 0.0012], ["Si", 0.1648, 0.3325, 0.9997], ["Si", 0.3298, 0.6654, 0.9994], ["Si", 0.3354, 0.1667, 0.0009], ["Si", 0.5002, 0.5028, 0.9989], ["Si", 0.6702, 0.833, 0.9987], ["Si", 0.4937, 0.9959, 0.9998], ["Si", 0.6681, 0.3342, 0.0004], ["Si", 0.8334, 0.6663, 0.0004], ["Si", 0.8331, 0.1677, 0.9982], ["C", 0.1673, 0.6687, 0.0148], ["C", 0.3316, 0.9997, 0.0148], ["C", 0.1668, 0.1666, 0.0141], ["C", 0.3321, 0.4994, 0.0136], ["C", 0.5006, 0.8315, 0.013], ["C", 0.5018, 0.3358, 0.0139], ["C", 0.6671, 0.6665, 0.0142], ["C", 0.8327, 0.0017, 0.0139], ["C", 0.6649, 0.1652, 0.0133], ["C", 0.8331, 0.5001, 0.0145], ["C", 0.9987, 0.8326, 0.0144], ["C", 0.9991, 0.3333, 0.0139], ["Si", 0.1671, 0.6673, 0.0576], ["Si", 0.3328, 0.9996, 0.0577], ["Si", 0.1666, 0.1666, 0.0576], ["Si", 0.333, 0.4999, 0.0572], ["Si", 0.5002, 0.8327, 0.057], ["Si", 0.5006, 0.334, 0.0575], ["Si", 0.6667, 0.6666, 0.0574], ["Si", 0.8327, 0.0002, 0.0573], ["Si", 0.6662, 0.1661, 0.0572], ["Si", 0.8331, 0.5001, 0.0578], ["Si", 0.9998, 0.8329, 0.0576], ["Si", 0.9998, 0.333, 0.0574], ["C", 0.1667, 0.5, 0.072], ["C", 0.3333, 0.8333, 0.072], ["C", 0.1667, 1.0, 0.072], ["C", 0.3333, 0.3333, 0.072], ["C", 0.5, 0.6667, 0.072], ["C", 0.5, 0.1667, 0.072], ["C", 0.6667, 0.5, 0.072], ["C", 0.8333, 0.8333, 0.072], ["C", 0.6667, 1.0, 0.072], ["C", 0.8333, 0.3333, 0.072], ["C", 0.0, 0.6667, 0.072], ["C", 0.0, 0.1667, 0.072], ["Si", 0.1667, 0.5, 0.1154], ["Si", 0.3333, 0.8333, 0.1154], ["Si", 0.1667, 1.0, 0.1154], ["Si", 0.3333, 0.3333, 0.1154], ["Si", 0.5, 0.6667, 0.1154], ["Si", 0.5, 0.1667, 0.1154], ["Si", 0.6667, 0.5, 0.1154], ["Si", 0.8333, 0.8333, 0.1154], ["Si", 0.6667, 1.0, 0.1154], ["Si", 0.8333, 0.3333, 0.1154], ["Si", 0.0, 0.6667, 0.1154], ["Si", 0.0, 0.1667, 0.1154], ["C", 0.1667, 0.6667, 0.1299], ["C", 0.3333, 0.0, 0.1299], ["C", 0.1667, 0.1667, 0.1299], ["C", 0.3333, 0.5, 0.1299], ["C", 0.5, 0.8333, 0.1299], ["C", 0.5, 0.3333, 0.1299], ["C", 0.6667, 0.6667, 0.1299], ["C", 0.8333, 0.0, 0.1299], ["C", 0.6667, 0.1667, 0.1299], ["C", 0.8333, 0.5, 0.1299], ["C", 0.0, 0.8333, 0.1299], ["C", 0.0, 0.3333, 0.1299], ["Si", 0.1667, 0.6667, 0.1731], ["Si", 0.3333, 0.0, 0.1731], ["Si", 0.1667, 0.1667, 0.1731], ["Si", 0.3333, 0.5, 0.1731], ["Si", 0.5, 0.8333, 0.1731], ["Si", 0.5, 0.3333, 0.1731], ["Si", 0.6667, 0.6667, 0.1731], ["Si", 0.8333, 0.0, 0.1731], ["Si", 0.6667, 0.1667, 0.1731], ["Si", 0.8333, 0.5, 0.1731], ["Si", 0.0, 0.8333, 0.1731], ["Si", 0.0, 0.3333, 0.1731], ["C", 1.0, 0.5, 0.1874], ["C", 0.1667, 0.8333, 0.1874], ["C", 0.0, 0.0, 0.1874], ["C", 0.1667, 0.3333, 0.1874], ["C", 0.3333, 0.6667, 0.1874], ["C", 0.3333, 0.1667, 0.1874], ["C", 0.5, 0.5, 0.1874], ["C", 0.6667, 0.8333, 0.1874], ["C", 0.5, 1.0, 0.1874], ["C", 0.6667, 0.3333, 0.1874], ["C", 0.8333, 0.6667, 0.1874], ["C", 0.8333, 0.1667, 0.1874], ["Si", 1.0, 0.5, 0.2308], ["Si", 0.1667, 0.8333, 0.2308], ["Si", 0.0, 0.0, 0.2308], ["Si", 0.1667, 0.3333, 0.2308], ["Si", 0.3333, 0.6667, 0.2308], ["Si", 0.3333, 0.1667, 0.2308], ["Si", 0.5, 0.5, 0.2308], ["Si", 0.6667, 0.8333, 0.2308], ["Si", 0.5, 1.0, 0.2308], ["Si", 0.6667, 0.3333, 0.2308], ["Si", 0.8333, 0.6667, 0.2308], ["Si", 0.8333, 0.1667, 0.2308], ["C", 0.1667, 0.6667, 0.2453], ["C", 0.3333, 0.0, 0.2453], ["C", 0.1667, 0.1667, 0.2453], ["C", 0.3333, 0.5, 0.2453], ["C", 0.5, 0.8333, 0.2453], ["C", 0.5, 0.3333, 0.2453], ["C", 0.6667, 0.6667, 0.2453], ["C", 0.8333, 0.0, 0.2453], ["C", 0.6667, 0.1667, 0.2453], ["C", 0.8333, 0.5, 0.2453], ["C", 0.0, 0.8333, 0.2453], ["C", 0.0, 0.3333, 0.2453], ["H", 0.1667, 0.6667, 0.2698], ["H", 0.3333, 0.0, 0.2698], ["H", 0.1667, 0.1667, 0.2698], ["H", 0.3333, 0.5, 0.2698], ["H", 0.5, 0.8333, 0.2698], ["H", 0.5, 0.3333, 0.2698], ["H", 0.6667, 0.6667, 0.2698], ["H", 0.8333, 0.0, 0.2698], ["H", 0.6667, 0.1667, 0.2698], ["H", 0.8333, 0.5, 0.2698], ["H", 0.0, 0.8333, 0.2698], ["H", 0.0, 0.3333, 0.2698], ["O", 0.8439, 0.1595, 0.6663], ["Zr", 0.7976, 0.4225, 0.8096], ["O", 0.4649, 0.1361, 0.8413], ["O", 0.9949, 0.4957, 0.6676], ["O", 0.8379, 0.6645, 0.9618], ["O", 0.8466, 0.9963, 0.9081], ["O", 0.7271, 0.5768, 0.7275], ["Mg", 0.6433, 0.144, 0.9437], ["O", 0.3647, 0.7364, 0.7238], ["Zr", 0.9831, 0.3112, 0.6988], ["O", 0.4742, 0.2896, 0.7229], ["O", 0.6843, 0.8231, 0.9611], ["Mg", 0.6406, 0.2521, 0.871], ["O", 0.1334, 0.485, 0.7226], ["O", 0.3215, 0.6606, 0.9614], ["O", 0.6177, 0.3083, 0.7817], ["O", 0.9492, 0.4127, 0.9107], ["Mg", 0.5034, 0.3503, 0.9391], ["O", 0.4262, 0.5165, 0.7243], ["Zr", 0.6631, 0.5656, 0.8761], ["Zr", 0.5056, 0.7053, 0.6968], ["O", 0.4928, 0.485, 0.7923], ["O", 0.0194, 0.8916, 0.846], ["Mg", 0.316, 0.8305, 0.9377], ["O", 0.5782, 0.0966, 0.7322], ["Mg", 0.3391, 0.7105, 0.8765], ["Zr", 0.8581, 0.8328, 0.9324], ["O", 0.2138, 0.1801, 0.8529], ["Zr", 0.5351, 0.0166, 0.8185], ["O", 0.8364, 0.0121, 0.8476], ["O", 0.4614, 0.7227, 0.782], ["Mg", 0.7623, 0.2123, 0.7527], ["O", 0.3036, 0.9994, 0.7174], ["O", 0.8814, 0.6708, 0.8992], ["O", 0.4874, 0.5048, 0.6664], ["O", 0.6555, 0.7172, 0.9052], ["O", 0.7026, 0.7118, 0.8422], ["O", 0.8923, 0.5832, 0.7793], ["O", 0.9607, 0.06, 0.7904], ["O", 0.8247, 0.1707, 0.9606], ["Zr", 0.3408, 0.3336, 0.6965], ["Zr", 0.8943, 0.7448, 0.7548], ["Mg", 0.4747, 0.3209, 0.8192], ["O", 0.0026, 0.5105, 0.9638], ["O", 0.5007, 0.9986, 0.6646], ["O", 0.0715, 0.9719, 0.9091], ["Zr", 0.2996, 0.5556, 0.757], ["O", 0.3023, 0.538, 0.9041], ["Mg", 0.1893, 0.679, 0.6947], ["O", 0.3129, 0.1649, 0.7908], ["O", 0.9967, 0.9976, 0.9633], ["O", 0.2348, 0.8419, 0.8344], ["O", 0.9837, 0.5556, 0.8391], ["O", 0.6496, 0.8629, 0.7239], ["Mg", 0.8612, 0.8696, 0.8186], ["Zr", 0.2602, 0.3862, 0.8722], ["O", 0.0014, 0.9944, 0.6661], ["O", 0.892, 0.1474, 0.7281], ["Zr", 0.0653, 0.7358, 0.8645], ["Mg", 0.823, 0.9763, 0.693], ["O", 0.0184, 0.6935, 0.7177], ["Mg", 0.0004, 0.5146, 0.7527], ["O", 0.673, 0.3369, 0.9614], ["Zr", 0.8209, 0.5245, 0.6953], ["O", 0.4813, 0.9911, 0.9624], ["O", 0.8339, 0.6661, 0.6642], ["O", 0.7639, 0.7816, 0.7804], ["O", 0.1626, 0.8307, 0.666], ["Mg", 0.4867, 0.6648, 0.9362], ["O", 0.6967, 0.0432, 0.7847], ["Zr", 0.0205, 0.055, 0.8723], ["O", 0.6663, 0.8304, 0.6647], ["Zr", 0.8551, 0.5039, 0.931], ["O", 0.7347, 0.2095, 0.8339], ["O", 0.4063, 0.9585, 0.7819], ["O", 0.1756, 0.1636, 0.7191], ["Zr", 0.4961, 0.1313, 0.6956], ["O", 0.3403, 0.174, 0.6663], ["O", 0.1916, 0.74, 0.8973], ["Mg", 0.1509, 0.491, 0.9366], ["O", 0.6641, 0.3326, 0.6677], ["O", 0.1687, 0.6135, 0.7804], ["O", 0.679, 0.4273, 0.8443], ["O", 0.8495, 0.3765, 0.7217], ["O", 0.1675, 0.8362, 0.9621], ["Zr", 0.1467, 0.1426, 0.7664], ["O", 0.3427, 0.1798, 0.963], ["Mg", 0.8951, 0.2078, 0.9171], ["Zr", 0.5109, 0.6415, 0.8187], ["O", 0.0915, 0.8987, 0.7722], ["O", 0.9288, 0.9076, 0.724], ["O", 0.6838, 0.1251, 0.8996], ["O", 0.3105, 0.5752, 0.8412], ["O", 0.1946, 0.3471, 0.7721], ["Mg", 0.509, 0.8947, 0.7515], ["O", 0.5282, 0.8603, 0.8467], ["O", 0.5018, 0.5083, 0.9614], ["O", 0.9156, 0.3429, 0.7857], ["O", 0.4663, 0.4647, 0.855], ["O", 0.6557, 0.3997, 0.9056], ["Mg", 0.7975, 0.96, 0.757], ["O", 0.4766, 0.8291, 0.9102], ["O", 0.0649, 0.3166, 0.8414], ["O", 0.1663, 0.3324, 0.668], ["O", 0.0825, 0.2371, 0.9014], ["O", 0.1568, 0.3246, 0.9614], ["Mg", 0.2027, 0.809, 0.7891], ["Zr", 0.8981, 0.1826, 0.8157], ["Mg", 0.1251, 0.5076, 0.8202], ["O", 0.346, 0.297, 0.9091], ["Mg", 0.4397, 0.134, 0.7597], ["O", 0.338, 0.672, 0.6656], ["Zr", 0.1801, 0.1676, 0.9353], ["Mg", 0.2504, 0.0382, 0.8317], ["Zr", 0.6543, 0.924, 0.8865], ["Zr", 0.1088, 0.9386, 0.6998], ["Mg", 0.5677, 0.4484, 0.7543]]}, "definitions": "The barrier for holes is the channel's valence edge less the insulator's, and that for electrons is the insulator's conduction edge less the channel's. By our own rule, the glass's valence edge passes over one filled level for every 20 anions, which in oxides usually puts it 0.2 to 0.7 eV under the highest, and with nitrogen can put it further. Its conduction edge passes over up to as many empty levels that are spread over fewer than ten atoms.", "notes_on_the_results": {"known_limit": "Against 12 measured cases on GaN and SiC, ten of this method's conduction edges were within about 0.8 eV, as often high as low. MgO's was about 3 eV too low, and that of an oxide of Al and Ti 1.5 eV too high. So a change in the barrier for electrons between insulators was no better than predicting none. "}, "run_times": ["r²SCAN and HSE06 on the channel's crystal (8 atoms): 8 s on 16 vCPUs (Intel Xeon).", "melt, quench and vibrations of the glass with PET-MAD, 6 runs (110 atoms): 1,913 to 2,056 s each on 4 vCPUs (AMD EPYC).", "r²SCAN relaxation of the glass in the DFT code, 6 runs (110 atoms): 125 to 583 s each on 16 vCPUs (AMD EPYC).", "levels of the glass in the DFT code, once with HSE06 and twice with dielectric-dependent PBE0, 6 runs (110 atoms): 225 to 669 s each on 16 vCPUs (AMD EPYC).", "melt and quench of the insulator on the channel with PET-MAD, 10 runs (285 atoms): 1,089 to 1,690 s each on 16 vCPUs (AMD EPYC, Intel Xeon).", "r²SCAN relaxation of the stack in the DFT code, 10 runs (381 atoms): 170 to 395 s each on 16 vCPUs (AMD EPYC, Intel Xeon)."]}